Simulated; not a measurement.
{"formula": "Mg2SnGeP4", "space_group": "I-4", "property": "band gap's change with temperature", "method": {"name": "the non-adiabatic theory of Allen, Heine and Cardona, with r²SCAN's electrons and harmonic phonons from displaced atoms in a supercell, and a learned potential's thermal expansion", "program": "VASP 6.6.1, with our DFT code for the Born charges, the electronic permittivity and the expansion's effect on the gap; UPET 0.3.1 for the learned potentials; phonopy 4.13.0 to test the phonons; and our own scripts for the force constants, the longest polar waves, Fröhlich's estimate and the expansion", "known_error": "In our tests on tetrahedral group IV, III–V and II–VI semiconductors, 12 slopes near 300 K were typically 12% off measurement, mostly too gentle, and 15 zero-point shifts 40% off (most against the values in Miglio et al., arXiv:2011.12765), mostly too large in size, but other crystals may err far more: in LiH the method missed nearly all of the gap's measured fall from 0 to 300 K."}, "notes": ["Each shift, and each change of the cell, is from the static crystal, whose atoms are at rest. A band edge's shift is positive upward in energy. The edges' wave vectors are the ground state's, and a real or warm crystal may order its valleys otherwise. Excitons, spin–orbit coupling and the phonons' anharmonicity are left out.", "The thermal expansion is by the quasi-harmonic approximation to first order, in the learned potential PET-OMAD, on a structure that the potential relaxed and DFT didn't. Its strains are put on the cell that is given, and DFT gives their effect on the gap.", "Such potentials' expansions are typically 10 to 20% off measurement, and sometimes far more, and they often err on which axis expands more.", "The phonons were calculated in one supercell, of 64 atoms and with one wave vector for its electrons, and interpolated to a mesh of 14×14×14, with a correction for longer polar waves.", "The interpolation has the atoms' dipoles but not their quadrupoles, which overstates the piezoelectric coupling to sound, and can steepen the gap's fall by a few hundredths of a meV/K.", "The real gap of some compounds of divalent Sn widens with warming. If this is such a crystal, even the slope's sign may be wrong. After our tests, and with our DFT code, this method gave PbTe +0.03 meV/K in all and −0.08 at a fixed lattice, against a measured +0.3 to +0.5 (quoted in arXiv:1809.02643).", "Fröhlich's binding, αħω, is what the field of the polar phonons alone would give a carrier at its band edge, and is only for comparison. Its mass is the square of the mean of √m over directions and over the edge's bands, a polar phonon's energy from the edge.", "A band edge's k is in the reciprocal vectors of the cell that is given.", "The gap at 300 K is the ground state's gap without spin–orbit coupling plus the shift, so it has that gap's error.", "The remaining notes are on the crystal's structure and ground state.", "The gap in r²SCAN is typically 20 to 30% too narrow, by our tests."], "caution": "Some of these results are doubtful; see the notes after them.", "values": {"slope_at_300_K_meV_per_K": -0.47, "zero_point_shift_meV": -96, "shift_at_300_K_meV": -190, "change_from_0_to_300_K_meV": -94, "band_gap_at_300_K_in_r²SCAN_eV": 1.69, "by_vibrations_at_a_fixed_lattice": {"slope_at_300_K_meV_per_K": -0.48, "zero_point_shift_meV": -97, "shift_at_300_K_meV": -191}, "by_thermal_expansion": {"slope_at_300_K_meV_per_K": 0.0, "zero_point_shift_meV": 1, "shift_at_300_K_meV": 2}, "valence_edge_at_a_fixed_lattice": {"at": "Γ", "slope_at_300_K_meV_per_K": 0.19, "zero_point_shift_meV": 37, "shift_at_300_K_meV": 76}, "conduction_edge_at_a_fixed_lattice": {"at": "a point near k = (0.02, 0.14, 1)", "slope_at_300_K_meV_per_K": -0.29, "zero_point_shift_meV": -60, "shift_at_300_K_meV": -115}, "frohlich_coupling": {"hole": 0.34, "electron": 0.33}, "frohlich_binding_meV": {"hole": 16, "electron": 15}, "frohlich_mass_m_e": {"hole": 0.5, "electron": 0.48}, "mean_electronic_permittivity": 8.3, "mean_static_permittivity": 10.7, "mean_polar_phonon_meV": 46, "mean_phonon_meV": 30, "rms_displacement_along_one_axis_pm": {"Mg": {"0 K": 6.0, "300 K": 10.8}, "P": {"0 K": 5.1, "300 K": 9.4}, "Ge": {"0 K": 4.1, "300 K": 8.7}, "Sn": {"0 K": 3.8, "300 K": 9.1}}, "volume_change_in_a_learned_potential_percent": {"0 K": 0.48, "300 K": 0.56}, "axes_change_at_300_K_in_a_learned_potential_percent": {"a": 0.2, "c": 0.15}}, "structure": {"cell": {"a": 5.827, "c": 11.085}, "sites": [["Mg", "2a", 0, 0, 0], ["Mg", "2c", 0, 0.5, 0.25], ["Sn", "2b", 0, 0, 0.5], ["Ge", "2d", 0, 0.5, 0.75], ["P", "8g", 0.2329, 0.2652, 0.6309]], "relaxed_in": "r²SCAN", "starting_structure": "a calculated one from the Open Quantum Materials Database"}, "ground_state": {"method": "r²SCAN", "program": "our DFT code", "energy_above_hull_meV_per_atom": 7, "band_gap_eV": 1.88, "band_gap_with_spin_orbit_eV": 1.87, "magnetic_order": "none"}, "notes_on_the_results": {"notes": ["A second learned potential, PET-MAD, gives its own expansion, likewise of a structure that it relaxed, which moves the gap by +3 meV at 0 K and +8 meV at 300 K, with a slope of +0.021 meV/K.", "Halving that mesh moves the shifts at 0 and 300 K by 6 and 0 meV, and the slope by 0.03 meV/K.", "Another valley lies close to the conduction edge, and may shift differently.", "In VASP's runs for the vibrations, the gap between the wave vectors of the ground state's edges is 1.89 eV before any shift."]}, "run_times": {"this_property": ["Our DFT code, r²SCAN single point, 5 runs (8 atoms): from 8 s (75 k-points) to 14 s (200 k-points) on 4 vCPUs (AMD EPYC), summing to 61 s.", "Our DFT code, r²SCAN DFPT permittivity and Born charges with their ground state (8 atoms, 75 k-points, 7×7×7 k-mesh for the density and further k-points of its own for the field's response): 30 s on 16 vCPUs (AMD EPYC).", "The learned potential PET-OMAD, relaxation, and quasi-harmonic phonons in supercells (8-atom unit cell): 1.8 min on 4 vCPUs (AMD EPYC).", "Our DFT code, r²SCAN single point with band energies, 7 runs (8 atoms, 4×4×4 k-mesh): from 7 s (bands at 1 k-point) to 17 s (bands at 45 k-points) on 4 vCPUs (AMD EPYC), summing to 87 s.", "The learned potential PET-MAD, relaxation, and quasi-harmonic phonons in supercells (8-atom unit cell): 2.8 min on 4 vCPUs (AMD EPYC).", "Our DFT code, r²SCAN single point, 3 runs (8 atoms, 200 k-points): 10 s each on 4 vCPUs (AMD EPYC), summing to 30 s.", "Our DFT code, r²SCAN single point with band energies, 3 runs (8 atoms, 4×4×4 k-mesh, bands at 45 k-points): 10 to 11 s each on 4 vCPUs (AMD EPYC), summing to 32 s."]}}